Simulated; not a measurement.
{"formula": "Y2ScAlN", "space_group": "P4/mmm", "property": "orbital make-up of the electronic states", "method": {"name": "r²SCAN, with Löwdin's projections of the states", "program": "our DFT code", "known_error": "In our tests on 61 crystals, our DFT code and VASP agreed within 0.05 eV on a centre and 1 point on a share nine times in ten, but another choice of orbitals often changes a share by 10 to 60% of itself, and typically moves a centre by 0.1 eV, or by 0.3 for an early metal's d and 0.7 for a metal's p."}, "notes": ["Our DFT code projects the states on free atoms' orbitals, made orthogonal by Löwdin's method, and our own script averages over energy, so counts and shares are approximate.", "A shell's centre is the mean energy of the middle 80% of its filled states, over all its element's atoms, and its marks are the means around their 10% and 90% points. Its count includes its share of the bonds, so a formally empty shell has one too.", "What a shell has below the lowest energy that is counted, as in the 2s bands of N, O and F, is left out, so its count can be short.", "Energies are from the Fermi level, and states are counted down to −12 eV. A shell may have gaps between its marks, so its centre is a mean and needn't be a level. Weight in a distant band can pull a mark far out, and the centre too.", "Densities of states are of both spins, and are converged to about 5%, except beside narrow peaks and in dips. Those at the Fermi level are averaged over about 0.1 eV, so beside a steep edge they take in its tail.", "The rest of the states lies in shells that aren't named, such as most elements' outer s, or in no orbital, as between the atoms. Most metals' empty p shells aren't projected on, so their neighbours' counts and shares take in part of that weight.", "The d shells of Y and Sc are wide enough to take in part of the neighbours' states, so their weight in the filled states and at the Fermi level can be too high."], "structure": {"cell": {"a": 4.768, "c": 4.437}, "sites": [["Y", "2e", 0, 0.5, 0.5], ["Sc", "1a", 0, 0, 0], ["Al", "1c", 0.5, 0.5, 0], ["N", "1b", 0, 0, 0.5]], "relaxed_in": "r²SCAN", "starting_structure": "a calculated one from the Alexandria database"}, "values": {"filled_shells": {"Y 4d": {"electrons_per_atom": 2.0, "centre_eV": -2.37, "lower_mark_eV": -5.1, "upper_mark_eV": -0.4}, "Sc 3d": {"electrons_per_atom": 1.6, "centre_eV": -2.12, "lower_mark_eV": -4.9, "upper_mark_eV": -0.2}, "Al 3p": {"electrons_per_atom": 2.6, "centre_eV": -1.79, "lower_mark_eV": -3.2, "upper_mark_eV": -1.1}, "N 2p": {"electrons_per_atom": 4.2, "centre_eV": -4.12, "lower_mark_eV": -5.2, "upper_mark_eV": -3.1}}, "states_at_the_fermi_level_per_eV_per_atom": 0.48, "mean_states_per_eV_per_atom_in_ranges_from_the_fermi_level": {"−1.5 to 0 eV": 0.46, "−0.3 to 0 eV": 0.38, "0 to 0.3 eV": 0.56, "0 to 1.5 eV": 0.82}, "shares_at_the_fermi_level_percent": {"Y 4d": 55, "Sc 3d": 37, "N 2p": 1, "Al 3p": 1, "the rest": 5}, "states_at_the_fermi_level_per_eV_per_atom_of_its_element": {"Y 4d": 0.67, "Sc 3d": 0.9, "Al 3p": 0.028, "N 2p": 0.035}}, "ground_state": {"method": "r²SCAN", "program": "our DFT code", "energy_above_hull_meV_per_atom": 21, "magnetic_order": "none"}, "notes_on_the_results": {"notes": ["Within 1.5 eV of the Fermi level the density of states, per eV and atom and averaged over about 0.1 eV, is highest (1.68) at +1.30 eV. Within 1.5 eV of the Fermi level it is lowest (0.16) at −0.70 eV."]}, "run_times": {"this_property": ["Our DFT code, r²SCAN single point with density of states (5 atoms, 8×8×8 k-mesh, 2,940-point k-mesh for the density of states): 21 s on 4 vCPUs (AMD EPYC)."]}}